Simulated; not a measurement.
{"formula": "RbAg2F5", "space_group": "C2/c", "property": "altermagnetism and spin splitting", "method": {"name": "r²SCAN", "program": "dft", "known_error": "Its classing of a given order agreed with a second analysis for all 137 antiferromagnets in our tests, and r²SCAN overstated the largest splitting by 40% in the one metal that we set against photoemission (Yang et al., arXiv:2405.12575)."}, "notes": ["The remaining notes are on the crystal's structure and ground state.", "r²SCAN can choose the wrong magnetic order, or give one to a crystal that really has none."], "caution": "The crystal's structure or ground state is in some doubt; see the notes after the results.", "structure": {"cell": {"a": 9.537, "b": 11.48, "c": 6.456, "beta": 126.37}, "sites": [["Rb", "4e", 0, 0.3387, 0.25], ["Ag", "4a", 0, 0, 0], ["Ag", "4c", 0.25, 0.25, 0], ["F", "4e", 0, 0.6777, 0.25], ["F", "8f", 0.163, 0.1316, 0.2305], ["F", "8f", 0.1923, 0.1205, 0.734]], "relaxed_in": "r²SCAN", "starting_structure": "a calculated one, made by putting other elements into a structure from the Materials Project or the Crystallography Open Database and relaxing it with the learned potential PET-OMat"}, "values": {"is_altermagnet": true, "largest_spin_moment_within_a_sphere_μB": 0.44, "wave_type": "d", "mean_splitting_in_the_top_1_eV_of_filled_states_eV": 0.039, "mean_splitting_in_the_bottom_1_eV_of_empty_states_eV": 0.089, "largest_splitting_in_those_filled_states_eV": 0.174, "is_clearly_below_other_sorts_of_order": true, "best_other_order_less_best_altermagnet_meV_per_magnetic_atom": 2.2}, "ground_state": {"method": "r²SCAN", "program": "dft", "energy_above_hull_meV_per_atom": 41, "magnetic_order": "antiferromagnetic"}, "notes_on_the_results": {"notes": ["In the calculated order, spins are opposed in all of the Ag1–Ag1 pairs at 3.23 Å and in none of the Ag1–Ag2 pairs at 3.73 Å. An element's sites are numbered as they come in the structure. The real crystal's pattern can be another.", "It is an altermagnet, of d-wave type. No translation or inversion takes one spin's atoms to the other's, but a twofold rotation does. So the two spins' bands are split, with a sign that changes across two surfaces through Γ. Of the orders that were searched, the best that isn't an altermagnet lies 2.2 meV per Ag higher. That compares the best order of each sort on the structure and k-points of the search's rougher runs, and so leaves out what each gains by relaxing. An order that alternates from cell to cell is no altermagnet. For each of the 5 distinct ways to double the cell, the one that is most like this order was also run, with no atom moved from this order's own relaxed structure. The lowest of those, which alternates across the (2 0 −1) planes, lies 9 meV per Ag higher. The energy that is given for the best other order counts the lowest of the doubled cells too.", "The splittings leave out spin–orbit coupling, and are between each band and the same band of the other spin at its k-point. A mean splitting is over a mesh of 251 k-points that is skewed to keep off the planes where symmetry allows no splitting. The largest splitting found in the top 1 eV of the filled states is 0.17 eV, between −0.21 and −0.04 eV from the valence top, at the zone-boundary point k = (0.5, 0.5, 0). Bands are paired in order of energy, which understates a splitting where they cross. Here k is in the reciprocal axes of the conventional cell.", "Its class and wave type belong to the distorted crystal, and can be others in space group Imma, with which the relaxation began.", "The remaining notes are on the crystal's structure and ground state.", "The crystal's relaxation moved far from the starting structure.", "The crystal's relaxation began in space group Imma with 16 atoms in the primitive cell, and didn't keep that symmetry.", "Against the structure on which the magnetic orders were first compared, the lowest one's relaxation strains the crystal by up to 5.5% and shifts atoms by up to 0.38 Å.", "Without a U, the gap in r²SCAN of a compound with moments on an open d shell can be several times too narrow."]}, "run_times": {"this_property": ["r²SCAN single point with band energies (16 atoms, 150 k-points, bands at 125 k-points, spin-polarised): 20 s on 16 vCPUs (AMD EPYC).", "r²SCAN single point, 6 runs (spin-polarised): from 8 s (16 atoms, 96 k-points) to 99 s (32 atoms, 48 k-points) on 16 vCPUs, summing to 4.5 min.", "Together these used 77 vCPU-minutes."]}}